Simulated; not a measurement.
{"formula": "RbTeF6", "space_group": "R-3m", "property": "relaxed structure and formation energy", "method": {"name": "r²SCAN", "program": "our DFT code", "known_error": "On oxides and halides in our tests, it missed measured formation enthalpies by 0.07 eV per atom and volumes by 1% on average. Its competing phases and elements may have used any of our builds. Put on one zero, their energies agreed within 0.13 meV per atom in nine of ten, but about one magnetic run in fifty ended in another state."}, "notes": ["The values with spin–orbit coupling rest on a further run, with no atom moved and the spins started along c. All the others leave it out. In our tests on six compounds, our DFT code and VASP differed by 0.01 eV per atom on average in the coupling's effect on the formation energy.", "The formation energy is relative to bcc Rb, trigonal Te and F₂ molecules.", "Its gap is called direct or indirect in the zone of the magnetic cell, which is 4 times as large as the crystal's primitive cell and folds its bands.", "r²SCAN can choose the wrong magnetic order, or give one to a crystal that really has none."], "caution": "Some of these results are doubtful; see the notes after them.", "values": {"formation_energy_eV_per_atom": -2.389, "energy_above_hull_meV_per_atom": 66, "cohesive_energy_eV_per_atom": 3.43, "band_gap_eV": 0.62, "gap_is_direct": false, "least_direct_gap_eV": 0.64, "density_g_per_cm3": 3.92, "volume_Å3_per_atom": 17.31, "magnetic_order": "antiferromagnetic", "kind_of_order_is_decided_in_this_method": true, "net_moment_μB_per_formula_unit": 0.0, "formation_energy_with_spin_orbit_eV_per_atom": -2.378, "band_gap_with_spin_orbit_eV": 0.62, "dimensions_of_bonding": 3, "is_polar": false, "nearest_neighbours_Å": {"Te–F": 1.96, "Rb–F": 2.97}, "neighbours": {"Rb": "12 F (6 at 2.97 and 6 at 3.14 Å)", "Te": "6 F at 1.96 Å [TeF₆ octahedron]", "F": "1 Te at 1.96 Å and 2 Rb at 2.97 and 3.14 Å"}, "lowest_mixture_of_other_formulas": [{"formula": "RbTeF5", "space_group": "Pnma", "share_of_atoms": 0.438, "formation_energy_eV_per_atom": -2.576, "structure_is_from": "the Materials Project"}, {"formula": "Rb2TeF8", "space_group": "Imm2", "share_of_atoms": 0.344, "formation_energy_eV_per_atom": -2.472, "structure_is_by_analogy": true}, {"formula": "TeF6", "space_group": "Pnma", "share_of_atoms": 0.219, "formation_energy_eV_per_atom": -2.186, "structure_is_from": "the Materials Project"}], "energy_above_that_mixture_meV_per_atom": 66}, "structure": {"cell": {"a": 7.854, "c": 7.779}, "sites": [["Rb", "3a", 0, 0, 0], ["Te", "3b", 0, 0, 0.5], ["F", "18h", 0.1155, 0.8845, 0.6505]], "relaxed_in": "r²SCAN", "before_relaxation": {"source": "a calculated one from the Alexandria database", "space_group": "C2/m", "cell": {"a": 7.256, "b": 7.797, "c": 5.424, "beta": 102.87}, "sites": [["Rb", "2a", 0, 0, 0], ["Te", "2d", 0, 0.5, 0.5], ["F", "4i", 0.2425, 0, 0.5665], ["F", "8j", 0.0871, 0.3236, 0.7632]]}}, "notes_on_the_results": {"notes": ["DFT reaches this structure both by itself and after a learned potential has taken the relaxation's first steps. No distortion of lower symmetry was looked for, except any that an order of spins or orbitals brings, so the crystal may be unstable against one.", "The hull is built from a list of measured and predicted phases of these elements, in the same method. Most of those were relaxed by a learned potential and then loosely by DFT, which in a few left the potential's cell as it was. Unlike the crystal, the competing phases and elements weren't searched for opposed orders of spins that no one atom holds, which could lower some of them.", "The crystal's relaxation began in space group C2/m with 8 atoms in the primitive cell, and ended within 0.03 Å of the higher symmetry of space group R-3m.", "No other structure of this formula was found to lie lower.", "Each spin is spread over several atoms or lies between them. The spin density's absolute value adds up to 1.07 μB per formula unit, and the moments within atomic spheres, without their signs, to 0.82. The state that counts as parallel spins has a net moment of 1.00 μB per formula unit.", "Where a spin is spread over several atoms, as here, the gap in r²SCAN was typically about half of HSE06's in our tests.", "By the formula's charges, its Te has a partly filled s shell, so in the real crystal those ions may split into two valences, and have no moments. In our tests the lowest forms of BaBiO₃, SrBiO₃ and BiO₂ had two Bi sites and no moments."]}, "run_times": {"relaxation_and_ground_state": ["The learned potential PET-MAD, first guess at the structure, which DFT may not use (8 atoms): 12 s on 4 vCPUs (AMD EPYC).", "Our DFT code, r²SCAN single point, 7 runs (8 atoms): from 10 s (147 k-points, light settings) to 22 s (147 k-points, spin-polarised, light settings) on 4 vCPUs (Intel Xeon), summing to 1.8 min.", "Our DFT code, r²SCAN single point, 3 runs (spin-polarised, light settings): from 7 s (16 atoms, 72 k-points) to 12 s (32 atoms, 40 k-points) on 16 vCPUs (Intel Xeon), summing to 29 s.", "Our DFT code, r²SCAN relaxation, 8 runs (8 atoms): from 6 s (75 k-points, spin-polarised, 2 steps) to 18 s (147 k-points, spin-polarised, 6 steps) on 16 vCPUs (Intel Xeon), summing to 92 s.", "Our DFT code, r²SCAN single point, 17 runs (spin-polarised): from 14 s (8 atoms, 50 k-points, light settings) to 2.8 min (32 atoms, 80 k-points) on 4 vCPUs (Intel Xeon), summing to 15 min.", "Our DFT code, r²SCAN relaxation (32 atoms, 80 k-points, spin-polarised, 4 steps): 36 s on 16 vCPUs (Intel Xeon).", "Our DFT code, r²SCAN single point with band energies (32 atoms, 80 k-points, bands at 91 k-points, spin-polarised): 2.4 min on 16 vCPUs (Intel Xeon).", "Our DFT code, r²SCAN single point with band energies, 3 runs (32 atoms, spin-polarised): from 97 s (24 k-points, bands at 12 k-points) to 4.7 min (80 k-points, bands at 10 k-points) on 4 vCPUs (Intel Xeon), summing to 8.8 min.", "Our DFT code, r²SCAN+SOC single point with band energies (32 atoms, 24 k-points, bands at 12 k-points): 21 min on 16 vCPUs (Intel Xeon).", "Together these used 8.7 vCPU-hours."]}}